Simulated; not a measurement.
{"material": "amorphous SiO₂/largely crystalline HfO₂ with an oxide layer of 50% In and 50% U", "family": "dipole layers between amorphous silica and largely crystalline hafnia", "design": {"dopant": "U", "codopant": "In", "share": 50}, "added_cations_1e14_per_cm2": {"In": 3.63, "U": 3.63}, "method": "Learned potentials made this structure. NEP89 quenched the two films, and PET-MAD relaxed them, and then, with every mass set to 25 u, melted the middle of the stack at 5000 K, held it at 3200 K for 4.5 ps, cooled it to 1400 K in 9 ps and then to 100 K, and relaxed it. r²SCAN at 500 eV (PAW, Γ point, dipole correction) then relaxed it for up to 12 steps, towards 0.12 eV/Å. Atoms tagged 0 stayed where the potentials put them, and those tagged 2 moved as one body. The undoped stacks' and crystalline oxides' values were calculated beforehand in the DFT code, with the same PAW files. A threshold shift is the vacuum step of a blank, which is the same stack with a layer of HfO₂, less this stack's.", "check_against_measurements": "This method missed its check: for six elements, differences between mean shifts were 0.32 V off, where 0.25 was allowed and predicting no change gives 0.44. That supports a large change's direction, and not its size. The other quantities are unchecked. No measured shift was compared for In. No measured shift was compared for U.", "limits": "There is no silicon channel, gate metal or fixed charge, and the layer was put at the interface by hand. The potentials have no explicit long-range electrostatics. PET-MAD's energies favour large dipoles more than r²SCAN's do, so it probably exaggerates differences between layers. The slab's free faces can set its gap. The melt's height is fixed by an assumed volume for each oxide, which the added thickness mostly repeats.", "note": "This is one small glass. Its step scatters from glass to glass by 0.6 to 1.2 V, depending on the layer, so only the mean of many is a prediction. A state's shares are as the DFT code divides it among the atoms, and another division would give other shares.", "zero_of_the_shifts": "The blank only adds HfO₂ to HfO₂, which should shift nothing, yet its vacuum step lies 0.26 ± 0.05 V from that of the stack with no layer, for an unknown cause. So the zero of these shifts is unsure by about that much, and those from the blank were mostly more negative than the measured ones. This layer's mean shift is negative from the blank and positive from the stack with no layer, so the calculation doesn't show which way it moves a threshold.", "threshold_shift_of_all_cells_V": {"mean": -0.14, "standard_error": 0.062, "cells": 125, "mean_from_the_stack_with_no_layer": 0.115}, "r2SCAN": {"vacuum_step_hafnia_less_silica_eV": -0.352, "slab_gap_eV": 0.37, "highest_filled_state_shares": {"Si": 0.0, "O": 0.94, "Hf": 0.03, "In": 0.01, "U": 0.01}, "lowest_empty_state_shares": {"Si": 0.0, "O": 0.11, "Hf": 0.0, "In": 0.0, "U": 0.88}, "threshold_shift_V": -1.253, "largest_force_left_eV_per_angstrom": 0.094, "dopants": {"In": {"effective_coordination_number": 4.65, "oxygen_bond_angstrom": 2.123, "share_of_its_oxygens_on_Si": 0.29, "share_of_its_oxygens_on_Hf": 0.57}, "U": {"effective_coordination_number": 4.26, "oxygen_bond_angstrom": 2.015, "share_of_its_oxygens_on_Si": 0.26, "share_of_its_oxygens_on_Hf": 0.53}}, "Si_O_Si_bridges": 42, "oxygens_on_one_Si": 12, "O_O_bonds": 0}, "structure_from_the_learned_potentials": {"cell_angstrom": [10.5, 10.5, 30.0], "elements": "Si Si O O Si O O Si O Si Si Si O O O O Si Si O O O O Si O O O O O Si O Si O O O O O Si O Si O Si O O O O O O O O O Si O Si Si Si Si O Si O O O O O Si Si O O O O O O Si O Hf O Hf O O O O O O O O O Hf O Hf Hf O O O O O O Hf Hf O Hf Hf O O O O O O Hf Hf O Hf Hf Hf O O Hf O Hf O O Hf O Hf O O Hf Hf O Hf O O O O O O Hf O O O O Hf O Hf O O O In O U O O U O O O O In U O O O O In O O In O O U O O", "tags": "01100001000110100010110101011010010101101011100000010111000111101101010122212111112121121221121211112112222111212221222222221211222111221122111111111111111111111111111111", "positions_angstrom": [[4.136, 7.156, 6.426], [6.578, 1.106, 11.96], [6.994, 1.96, 10.592], [8.192, 3.64, 8.745], [0.783, 10.255, 6.078], [3.46, 0.611, 9.11], [5.888, 6.121, 8.645], [6.152, 8.478, 11.595], [10.328, 5.417, 8.023], [1.398, 2.364, 6.572], [1.23, 7.497, 5.997], [8.776, 1.296, 14.176], [5.848, 10.089, 11.813], [1.045, 3.868, 6.148], [3.615, 2.405, 10.735], [9.166, 0.664, 8.943], [3.33, 0.616, 7.503], [4.938, 7.411, 9.042], [6.161, 7.501, 12.92], [4.761, 0.127, 6.964], [8.256, 0.213, 15.226], [1.844, 9.595, 14.102], [5.347, 4.935, 7.623], [4.877, 9.015, 15.289], [4.253, 4.158, 8.532], [10.314, 1.207, 13.686], [7.31, 9.97, 7.179], [0.025, 4.725, 11.417], [9.079, 7.999, 10.914], [4.71, 5.647, 6.307], [8.161, 3.098, 10.304], [0.608, 2.029, 7.953], [0.932, 1.259, 5.443], [1.156, 1.045, 10.297], [3.703, 7.352, 7.985], [4.562, 4.851, 11.036], [5.804, 9.42, 7.248], [8.063, 8.092, 15.834], [9.183, 5.159, 12.191], [8.168, 1.87, 6.798], [10.429, 1.594, 9.375], [9.794, 10.191, 6.675], [7.923, 0.985, 12.791], [5.459, 1.948, 12.753], [10.079, 9.111, 11.428], [0.265, 6.257, 5.554], [1.03, 7.616, 7.627], [5.348, 8.243, 6.18], [2.071, 10.156, 7.097], [5.714, 8.797, 8.751], [7.937, 3.423, 7.171], [9.682, 2.54, 10.435], [8.584, 0.428, 7.422], [2.811, 0.996, 10.527], [3.708, 3.87, 10.041], [1.412, 5.31, 10.954], [6.418, 3.913, 6.994], [10.377, 4.962, 6.461], [2.784, 7.264, 5.57], [4.914, 7.628, 10.71], [1.267, 6.636, 10.038], [8.016, 4.276, 11.424], [2.093, 5.235, 18.46], [0.256, 6.779, 8.792], [4.435, 2.584, 13.844], [2.813, 10.466, 11.754], [2.973, 2.084, 6.873], [9.452, 7.511, 9.389], [0.846, 8.879, 5.227], [2.139, 4.256, 9.973], [8.918, 4.305, 6.216], [8.913, 4.261, 15.191], [3.587, 0.384, 24.709], [10.207, 7.381, 23.245], [6.073, 2.132, 22.945], [8.951, 5.835, 20.584], [6.071, 5.631, 22.952], [4.538, 5.58, 19.06], [10.276, 2.216, 19.063], [7.236, 5.251, 19.596], [2.218, 3.778, 20.78], [5.186, 3.787, 17.398], [0.822, 9.13, 22.953], [2.242, 0.34, 20.767], [0.82, 5.632, 22.958], [3.214, 5.464, 20.639], [8.39, 2.783, 14.746], [2.294, 2.132, 24.337], [6.21, 0.43, 19.475], [8.836, 3.88, 24.714], [8.797, 2.137, 22.75], [10.051, 4.177, 16.308], [10.123, 0.439, 20.999], [3.55, 2.139, 22.753], [4.741, 2.058, 19.238], [10.207, 3.882, 23.242], [3.241, 2.075, 20.628], [4.948, 6.072, 15.294], [4.213, 9.084, 17.349], [8.933, 2.073, 20.583], [6.072, 9.131, 22.95], [0.244, 0.214, 17.205], [9.578, 3.925, 21.125], [3.548, 9.13, 22.756], [3.585, 3.881, 24.712], [8.794, 5.631, 22.757], [2.293, 5.63, 24.342], [3.474, 9.157, 20.619], [7.589, 0.33, 20.966], [8.858, 9.202, 20.564], [2.293, 9.13, 24.34], [0.892, 0.418, 19.019], [8.836, 0.384, 24.704], [8.834, 7.381, 24.715], [7.542, 9.13, 24.338], [10.027, 7.445, 21.224], [10.21, 0.382, 23.237], [6.395, 3.88, 24.763], [3.544, 5.631, 22.755], [7.544, 2.132, 24.334], [3.584, 7.381, 24.71], [4.96, 0.382, 23.239], [6.397, 0.383, 24.763], [1.144, 3.88, 24.769], [3.722, 5.303, 17.134], [7.542, 5.63, 24.34], [3.114, 7.283, 17.153], [5.895, 3.834, 19.296], [1.147, 0.382, 24.763], [1.144, 7.384, 24.773], [6.394, 7.382, 24.766], [7.281, 2.349, 19.41], [5.816, 7.511, 17.396], [4.768, 0.332, 21.098], [4.956, 3.881, 23.238], [8.796, 9.128, 22.755], [5.345, 0.357, 17.545], [2.172, 7.273, 20.27], [0.822, 2.133, 22.95], [4.957, 7.379, 23.239], [4.59, 7.31, 21.145], [4.036, 1.982, 17.183], [10.433, 9.045, 19.243], [4.805, 3.93, 21.063], [7.532, 8.481, 10.791], [8.946, 9.873, 16.895], [3.023, 1.73, 13.664], [4.239, 6.075, 12.693], [4.324, 4.172, 13.662], [2.358, 1.888, 18.551], [6.561, 7.094, 15.453], [7.666, 7.583, 20.522], [3.567, 7.618, 13.366], [2.749, 3.626, 16.566], [0.264, 7.606, 16.906], [0.864, 3.547, 17.754], [3.576, 10.322, 14.307], [8.986, 6.733, 11.93], [3.143, 0.151, 16.305], [5.061, 9.073, 19.308], [2.279, 5.639, 12.256], [0.704, 10.403, 12.456], [7.865, 9.834, 18.694], [9.371, 4.934, 13.755], [6.012, 7.126, 19.491], [10.129, 5.938, 19.006], [2.569, 9.367, 18.686], [1.11, 7.348, 18.491], [7.649, 5.276, 15.599], [4.855, 1.914, 15.26]]}, "structure_after_r2SCAN": {"cell_angstrom": [10.5, 10.5, 30.0], "elements": "Si Si O O Si O O Si O Si Si Si O O O O Si Si O O O O Si O O O O O Si O Si O O O O O Si O Si O Si O O O O O O O O O Si O Si Si Si Si O Si O O O O O Si Si O O O O O O Si O Hf O Hf O O O O O O O O O Hf O Hf Hf O O O O O O Hf Hf O Hf Hf O O O O O O Hf Hf O Hf Hf Hf O O Hf O Hf O O Hf O Hf O O Hf Hf O Hf O O O O O O Hf O O O O Hf O Hf O O O In O U O O U O O O O In U O O O O In O O In O O U O O", "tags": "01100001000110100010110101011010010101101011100000010111000111101101010122212111112121121221121211112112222111212221222222221211222111221122111111111111111111111111111111", "positions_angstrom": [[4.136, 7.156, 6.426], [6.55, 1.149, 11.889], [7.037, 1.919, 10.513], [8.192, 3.64, 8.745], [0.783, 10.255, 6.078], [3.46, 0.611, 9.11], [5.888, 6.121, 8.645], [6.13, 8.556, 11.518], [10.328, 5.417, 8.023], [1.398, 2.364, 6.572], [1.23, 7.497, 5.997], [8.795, 1.409, 14.121], [5.796, 10.15, 11.758], [1.045, 3.868, 6.148], [3.541, 2.472, 10.691], [9.166, 0.664, 8.943], [3.33, 0.616, 7.503], [4.938, 7.411, 9.042], [6.14, 7.606, 12.859], [4.761, 0.127, 6.964], [8.516, 0.249, 15.166], [1.757, 9.75, 14.05], [5.347, 4.935, 7.623], [4.936, 9.203, 15.006], [4.253, 4.158, 8.532], [10.266, 1.459, 13.438], [7.31, 9.97, 7.179], [-0.084, 4.869, 11.203], [9.035, 8.017, 10.896], [4.71, 5.647, 6.307], [8.169, 3.088, 10.282], [0.608, 2.029, 7.953], [0.932, 1.259, 5.443], [1.142, 1.025, 10.287], [3.703, 7.352, 7.985], [4.418, 5.02, 10.958], [5.804, 9.42, 7.248], [8.226, 8.146, 15.487], [9.124, 5.193, 12.096], [8.168, 1.87, 6.798], [10.423, 1.599, 9.365], [9.794, 10.191, 6.675], [7.796, 1.038, 12.849], [5.391, 2.067, 12.512], [10.075, 9.079, 11.439], [0.265, 6.257, 5.554], [1.03, 7.616, 7.627], [5.348, 8.243, 6.18], [2.071, 10.156, 7.097], [5.714, 8.797, 8.751], [7.937, 3.423, 7.171], [9.697, 2.551, 10.431], [8.584, 0.428, 7.422], [2.8, 1.036, 10.503], [3.64, 3.941, 10.013], [1.378, 5.381, 10.919], [6.418, 3.913, 6.994], [10.377, 4.962, 6.461], [2.784, 7.264, 5.57], [4.906, 7.674, 10.692], [1.318, 6.715, 10.008], [7.963, 4.254, 11.402], [2.289, 5.564, 18.254], [0.256, 6.779, 8.792], [4.46, 2.699, 13.671], [2.826, 10.511, 11.736], [2.973, 2.084, 6.873], [9.44, 7.487, 9.397], [0.846, 8.879, 5.227], [2.072, 4.306, 9.938], [8.918, 4.305, 6.216], [8.961, 4.353, 15.083], [3.891, 0.693, 24.434], [10.511, 7.69, 22.97], [6.377, 2.441, 22.67], [9.207, 6.129, 20.324], [6.375, 5.94, 22.677], [4.782, 5.886, 18.799], [10.551, 2.551, 18.849], [7.511, 5.567, 19.283], [2.525, 4.073, 20.516], [5.364, 4.093, 17.13], [1.126, 9.439, 22.678], [2.538, 0.65, 20.526], [1.123, 5.941, 22.683], [3.487, 5.778, 20.406], [8.383, 2.868, 14.739], [2.598, 2.441, 24.062], [6.489, 0.716, 19.176], [9.139, 4.189, 24.439], [9.1, 2.446, 22.474], [10.105, 4.368, 16.183], [10.379, 0.751, 20.722], [3.853, 2.448, 22.478], [5.035, 2.36, 18.958], [10.51, 4.19, 22.967], [3.553, 2.377, 20.382], [4.96, 6.3, 14.996], [4.399, 9.35, 17.115], [9.18, 2.388, 20.328], [6.376, 9.44, 22.675], [0.532, 0.58, 16.995], [9.838, 4.238, 20.842], [3.851, 9.438, 22.481], [3.889, 4.19, 24.436], [9.097, 5.94, 22.482], [2.597, 5.939, 24.067], [3.747, 9.449, 20.37], [7.846, 0.628, 20.672], [9.101, 9.496, 20.314], [2.597, 9.439, 24.065], [1.154, 0.764, 18.81], [9.14, 0.693, 24.429], [9.138, 7.69, 24.44], [7.846, 9.439, 24.063], [10.329, 7.722, 20.909], [10.514, 0.691, 22.962], [6.698, 4.189, 24.488], [3.848, 5.94, 22.48], [7.848, 2.441, 24.059], [3.888, 7.69, 24.435], [5.264, 0.691, 22.964], [6.7, 0.692, 24.488], [1.448, 4.189, 24.494], [3.89, 5.621, 16.929], [7.846, 5.939, 24.065], [3.209, 7.581, 16.891], [6.166, 4.139, 19.009], [1.451, 0.691, 24.488], [1.448, 7.692, 24.498], [6.698, 7.691, 24.491], [7.548, 2.649, 19.125], [5.955, 7.702, 17.08], [5.074, 0.626, 20.798], [5.26, 4.19, 22.963], [9.1, 9.436, 22.48], [5.477, 0.617, 17.27], [2.484, 7.592, 20.05], [1.126, 2.442, 22.675], [5.261, 7.688, 22.964], [4.895, 7.614, 20.88], [4.255, 2.303, 16.967], [10.709, 9.38, 19.018], [5.115, 4.235, 20.782], [7.522, 8.587, 10.738], [9.417, 9.884, 16.736], [3.03, 1.886, 13.575], [4.13, 6.192, 12.704], [4.36, 4.301, 13.476], [2.634, 2.19, 18.315], [6.687, 7.248, 15.178], [7.925, 7.864, 20.316], [3.456, 7.847, 13.074], [2.912, 3.955, 16.332], [0.307, 8.1, 16.75], [1.065, 3.871, 17.545], [3.546, 10.411, 14.092], [8.817, 6.763, 11.912], [3.26, 0.339, 16.014], [5.317, 9.33, 19.016], [2.178, 5.678, 12.282], [0.617, 10.481, 12.403], [8.113, 10.009, 18.425], [9.454, 4.919, 13.622], [6.283, 7.424, 19.24], [10.359, 6.24, 18.689], [2.806, 9.66, 18.446], [1.303, 7.676, 18.302], [7.692, 5.406, 15.394], [5.02, 2.148, 15.057]]}, "run_times": ["melt and quench of 2 cells with the learned potential PET-MAD, 64 runs (170 atoms): 2,720 to 5,560 s each on 4 vCPUs (AMD EPYC, Intel Xeon).", "r²SCAN relaxation, 128 runs (170 atoms): 458 to 3,159 s each on 16 vCPUs (AMD EPYC, Intel Xeon).", "HSE06 single point, 4 runs (170 atoms): 828 to 1,350 s each on 16 vCPUs (AMD EPYC, Intel Xeon)."]}